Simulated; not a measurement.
{"formula": "Si", "space_group": "P6/mmm", "property": "orbital make-up of the electronic states", "method": {"name": "r²SCAN, with Löwdin's projections of the states", "program": "our DFT code", "known_error": "In our tests on 61 crystals, our DFT code and VASP agreed within 0.05 eV on a centre and 1 point on a share nine times in ten, but another choice of orbitals often changes a share by 10 to 60% of itself, and typically moves a centre by 0.1 eV, or by 0.3 for an early metal's d and 0.7 for a metal's p."}, "notes": ["Our DFT code projects the states on free atoms' orbitals, made orthogonal by Löwdin's method, and our own script averages over energy, so counts and shares are approximate.", "A shell's centre is the mean energy of the middle 80% of its filled states, over all its element's atoms, and its marks are the means around their 10% and 90% points. Its count includes its share of the bonds, so a formally empty shell has one too.", "Energies are from the valence-band top, and states are counted down to −17 eV. A shell may have gaps between its marks, so its centre is a mean and needn't be a level. Weight in a distant band can pull a mark far out, and the centre too.", "The shares of the highest filled and the lowest empty state are means over any states that are degenerate with them. Those within 0.3 eV can differ, since a flatter band nearby can outweigh that state.", "The rest of the states lies in shells that aren't named, such as most elements' outer s, or in no orbital, as between the atoms.", "The remaining notes are on the crystal's structure and ground state.", "The gap in r²SCAN is typically 20 to 30% too narrow, by our tests."], "caution": "The crystal's structure or ground state is in some doubt; see the notes after the results.", "values": {"filled_shells": {"Si 3p": {"electrons_per_atom": 2.8, "centre_eV": -2.89, "lower_mark_eV": -7.8, "upper_mark_eV": -0.6}}, "shares_within_0.3_eV_of_the_valence_band_top_percent": {"Si 3p": 98, "the rest": 2}, "shares_within_0.3_eV_of_the_conduction_band_bottom_percent": {"Si 3p": 76, "the rest": 24}, "shares_of_the_highest_filled_state_percent": {"Si 3p": 98, "the rest": 2}, "shares_of_the_lowest_empty_state_percent": {"Si 3p": 82, "the rest": 18}}, "structure": {"cell": {"a": 10.179, "c": 10.341}, "sites": [["Si", "4h", "1/3", "2/3", 0.3877], ["Si", "6j", 0.2421, 0, 0], ["Si", "6m", 0.1325, 0.265, 0.5], ["Si", "12n", 0.3805, 0, 0.1867], ["Si", "12o", 0.2094, 0.4188, 0.3121]], "relaxed_in": "r²SCAN", "starting_structure": "a calculated one from the Alexandria database"}, "ground_state": {"method": "r²SCAN", "program": "our DFT code", "energy_above_hull_meV_per_atom": 111, "magnetic_order": "none"}, "notes_on_the_results": {"notes": ["The remaining notes are on the crystal's structure and ground state.", "Another structure of this formula, a measured one (COD 4104917) in space group Fd-3m, lies 111 meV per atom below the crystal."]}, "run_times": {"this_property": ["Our DFT code, r²SCAN single point with density of states (40 atoms, 3×3×3 k-mesh, 294-point k-mesh for the density of states): 42 s on 16 vCPUs (AMD EPYC)."]}}